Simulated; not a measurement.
{"formula": "C6H6Cl2N2OPd", "space_group": "P2_1/c", "property": "electric field gradients and quadrupole couplings", "method": {"name": "r²SCAN+rVV10", "program": "dft", "known_error": "In our tests on 74 crystals, 83 quadrupole couplings of various elements lay typically 10% from the measured ones, and within 25% four times in five, though small ones can be far off."}, "notes": ["The gradients are for atoms at rest. Vzz is the tensor's principal value of largest size. A coupling is the size of eQVzz/h, for the isotope's tabulated quadrupole moment Q (Stone, IAEA, INDC(NDS)-0833, 2021). A site's number counts its element's sites in the structure's order.", "Our tests had no ²H, and no ¹⁴N in a molecule. Where water or a CH₃, NH₃ or NH₄ group turns, a measured coupling is an average, and can be far smaller.", "The remaining notes are on the crystal's structure and ground state.", "In a crystal of molecules, the gap in r²SCAN+rVV10 was typically 35 to 45% narrower than by G₀W₀ in our tests."], "caution": "Some of these results are doubtful; see the notes after them.", "values": {"sites": {"Pd": {"Vzz_1e21_V_per_m2": null}, "C1": {"Vzz_1e21_V_per_m2": -2.99, "asymmetry": 0.96}, "C2": {"Vzz_1e21_V_per_m2": 3.16, "asymmetry": 0.16}, "C3": {"Vzz_1e21_V_per_m2": -2.49, "asymmetry": 0.57}, "C4": {"Vzz_1e21_V_per_m2": -2.18, "asymmetry": 0.95}, "C5": {"Vzz_1e21_V_per_m2": 4.07, "asymmetry": 0.08}, "C6": {"Vzz_1e21_V_per_m2": 3.41, "asymmetry": 0.28}, "O": {"Vzz_1e21_V_per_m2": 21.1, "asymmetry": 0.71, "isotope": "17O", "quadrupole_coupling_size_MHz": 13.1, "highest_NQR_line_MHz": 3.63}, "N1": {"Vzz_1e21_V_per_m2": -3.27, "asymmetry": 0.35, "isotope": "14N", "quadrupole_coupling_size_MHz": 1.62, "highest_NQR_line_MHz": 1.36}, "N2": {"Vzz_1e21_V_per_m2": 7.56, "asymmetry": 0.74, "isotope": "14N", "quadrupole_coupling_size_MHz": 3.73, "highest_NQR_line_MHz": 3.49}, "H1": {"Vzz_1e21_V_per_m2": 2.8, "asymmetry": 0.07, "isotope": "2H", "quadrupole_coupling_size_MHz": 0.193, "highest_NQR_line_MHz": 0.149}, "H2": {"Vzz_1e21_V_per_m2": 3.29, "asymmetry": 0.2, "isotope": "2H", "quadrupole_coupling_size_MHz": 0.228, "highest_NQR_line_MHz": 0.182}, "H3": {"Vzz_1e21_V_per_m2": 2.77, "asymmetry": 0.07, "isotope": "2H", "quadrupole_coupling_size_MHz": 0.192, "highest_NQR_line_MHz": 0.147}, "H4": {"Vzz_1e21_V_per_m2": 2.74, "asymmetry": 0.08, "isotope": "2H", "quadrupole_coupling_size_MHz": 0.189, "highest_NQR_line_MHz": 0.146}, "H5": {"Vzz_1e21_V_per_m2": 2.73, "asymmetry": 0.05, "isotope": "2H", "quadrupole_coupling_size_MHz": 0.189, "highest_NQR_line_MHz": 0.144}, "H6": {"Vzz_1e21_V_per_m2": 2.78, "asymmetry": 0.04, "isotope": "2H", "quadrupole_coupling_size_MHz": 0.192, "highest_NQR_line_MHz": 0.146}, "Cl1": {"Vzz_1e21_V_per_m2": 16.9, "asymmetry": 0.11, "Vzz_axis": "towards a neighbouring Pd", "isotope": "35Cl", "quadrupole_coupling_size_MHz": 33.3, "highest_NQR_line_MHz": 16.7}, "Cl2": {"Vzz_1e21_V_per_m2": 18.7, "asymmetry": 0.02, "Vzz_axis": "towards a neighbouring Pd", "isotope": "35Cl", "quadrupole_coupling_size_MHz": 36.9, "highest_NQR_line_MHz": 18.4}}}, "structure": {"cell": {"a": 6.086, "b": 15.855, "c": 8.989, "beta": 101.99}, "sites": [["Pd", "4e", 0.0116, 0.2238, 0.0503], ["C", "4e", 0.1351, 0.5968, 0.9008], ["C", "4e", 0.2582, 0.5372, 0.8397], ["C", "4e", 0.3092, 0.7061, 0.7967], ["C", "4e", 0.3287, 0.7039, 0.2833], ["C", "4e", 0.4088, 0.5639, 0.7526], ["C", "4e", 0.435, 0.6495, 0.7311], ["O", "4e", 0.2054, 0.5754, 0.3361], ["N", "4e", 0.1596, 0.6794, 0.8798], ["N", "4e", 0.1958, 0.6603, 0.3474], ["H", "4e", 0.0125, 0.58, 0.9675], ["H", "4e", 0.0918, 0.5551, 0.3915], ["H", "4e", 0.2335, 0.0292, 0.3596], ["H", "4e", 0.4466, 0.6746, 0.2238], ["H", "4e", 0.4472, 0.1734, 0.834], ["H", "4e", 0.5047, 0.5187, 0.7019], ["Cl", "4e", 0.1817, 0.1005, 0.9987], ["Cl", "4e", 0.2333, 0.1941, 0.4309]], "relaxed_in": "r²SCAN+rVV10", "starting_structure": "a measured one from the Crystallography Open Database"}, "ground_state": {"method": "r²SCAN+rVV10", "program": "dft", "energy_above_hull_meV_per_atom": 303, "magnetic_order": "none"}, "notes_on_the_results": {"notes": ["In 10²¹ V/m², Vzz comes out as −11.8 (asymmetry 0.24) at Pd. That isn't given as a value, since it's what is left of large parts that cancel, on which our codes have disagreed.", "By Löwdin's projections, Cl1's p orbital along the axis of Vzz holds 1.66 electrons, and the two across it 1.94 each on average; Cl2's p orbital along the axis of Vzz holds 1.65 electrons, and the two across it 1.95 each on average. These counts move charge from anions to cations, so they compare only between sites with like neighbours, and to about 0.03 electron. In our tests such counts followed large changes of a gradient, but not always those of about 10%.", "Where the asymmetry is near 1, Vzz's sign and axis say little."]}, "run_times": {"this_property": ["r²SCAN+rVV10 single point with electric field gradients (72 atoms, 48 k-points): 57 s on 16 vCPUs (Intel Xeon).", "r²SCAN+rVV10 single point (72 atoms, 48 k-points): 76 s on 16 vCPUs (Intel Xeon).", "Together these used 35 vCPU-minutes."]}}